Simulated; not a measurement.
{"formula": "MgAlSi", "space_group": "P4/nmm", "property": "orbital make-up of the electronic states", "method": {"name": "r²SCAN, with Löwdin's projections of the states", "program": "our DFT code", "known_error": "In our tests on 61 crystals, our DFT code and VASP agreed within 0.05 eV on a centre and 1 point on a share nine times in ten, but another choice of orbitals often changes a share by 10 to 60% of itself, and typically moves a centre by 0.1 eV, or by 0.3 for an early metal's d and 0.7 for a metal's p."}, "notes": ["Our DFT code projects the states on free atoms' orbitals, made orthogonal by Löwdin's method, and our own script averages over energy, so counts and shares are approximate.", "A shell's centre is the mean energy of the middle 80% of its filled states, over all its element's atoms, and its marks are the means around their 10% and 90% points. Its count includes its share of the bonds, so a formally empty shell has one too.", "Energies are from the Fermi level, and states are counted down to −17 eV. A shell may have gaps between its marks, so its centre is a mean and needn't be a level. Weight in a distant band can pull a mark far out, and the centre too.", "Densities of states are of both spins, and are converged to about 5%, except beside narrow peaks and in dips. Those at the Fermi level are averaged over about 0.1 eV, so beside a steep edge they take in its tail."], "caution": "Some of these results are doubtful; see the notes after them.", "values": {"filled_shells": {"Al 3p": {"electrons_per_atom": 2.2, "centre_eV": -5.66, "lower_mark_eV": -10.2, "upper_mark_eV": -1.4}, "Si 3p": {"electrons_per_atom": 3.6, "centre_eV": -3.74, "lower_mark_eV": -6.7, "upper_mark_eV": -1.3}}, "states_at_the_fermi_level_per_eV_per_atom": 0.35, "mean_states_per_eV_per_atom_in_ranges_from_the_fermi_level": {"−1.5 to 0 eV": 0.27, "−0.3 to 0 eV": 0.36, "0 to 0.3 eV": 0.35, "0 to 1.5 eV": 0.4}, "shares_at_the_fermi_level_percent": {"Al 3p": 23, "Si 3p": 23, "the rest": 54}, "states_at_the_fermi_level_per_eV_per_atom_of_its_element": {"Al 3p": 0.24, "Si 3p": 0.24}}, "structure": {"origin_choice": 2, "cell": {"a": 4.011, "c": 6.656}, "sites": [["Mg", "2c", 0.25, 0.25, 0.3503], ["Al", "2a", 0.75, 0.25, 0], ["Si", "2c", 0.25, 0.25, 0.7567]], "relaxed_in": "r²SCAN", "starting_structure": "a calculated one from the Alexandria database"}, "ground_state": {"method": "r²SCAN", "program": "our DFT code", "energy_above_hull_meV_per_atom": 104, "magnetic_order": "none"}, "notes_on_the_results": {"notes": ["Within 1.5 eV of the Fermi level the density of states, per eV and atom and averaged over about 0.1 eV, is highest (0.51) at the upper end of that range. Within 1.5 eV of the Fermi level it is lowest (0.21) at −0.90 eV.", "The rest of the states lies in shells that aren't named, such as most elements' outer s, or in no orbital, as between the atoms. At the Fermi level it is so large that the named shells are a poor description. Most metals' empty p shells aren't projected on, so their neighbours' counts and shares take in part of that weight.", "The remaining notes are on the crystal's structure and ground state.", "Another structure of this formula, one from the Materials Project in space group Pnma, lies 27 meV per atom below the crystal."]}, "run_times": {"this_property": ["Our DFT code, r²SCAN single point with density of states (6 atoms, 486 k-points, 2,560-point k-mesh for the density of states): 16 s on 4 vCPUs (AMD EPYC)."]}}